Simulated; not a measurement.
{"formula": "Cu2ZnSnSe3S", "space_group": "Cm", "property": "Seebeck coefficient against doping and temperature", "of": {"carriers": "electrons"}, "method": {"name": "Boltzmann equation at a constant relaxation time, on HSE06's bands with spin–orbit coupling, as our own script fitted them to its levels and r²SCAN's", "program": "The DFT code and BoltzTraP2 26.3.1", "known_error": "In our tests on five undoped semimetals at 300 K, it had the wrong sign in two, and missed the measured coefficients by 8 to 79 μV/K, while it gave another, Fe₂VAl, a false gap of about 1 eV. In later tests with the DFT code on ScAs and WSi₂, whose bands overlap by over 1 eV, it had the right signs, and missed their small coefficients by up to 7 μV/K. In our tests on 16 doped crystals with gaps under 1 eV in r²SCAN, it missed 66 measured coefficients by 20 μV/K in the median, and nine in ten by under 70."}, "notes": ["BoltzTraP2 interpolated the bands from 431 k-points that symmetry leaves distinct, and misses further points near the edges by about 2 meV.", "Each mass is that of one parabolic band with as many electrons and the same conductivity or Seebeck coefficient. Those are of the electrons alone, and count the undoped crystal's own among them.", "The values without an axis are for grains of all orientations side by side. In so low a symmetry the axes are the conductivity's principal ones, which are found anew at each doping and temperature.", "While one sign of carrier conducts, the coefficient depends on how the relaxation time changes with energy, and not on its length. The second set of values has scattering in proportion to the density of states, which in doped crystals missed measurements by more, nearly always falling short, and sometimes had the wrong sign.", "Doping only moves the Fermi level in the static crystal's bands, which is crude at 10²¹ per cm³. Phonon drag and polarons are left out, and whether the crystal can be so doped or so heated isn't calculated.", "The remaining notes are on the crystal's structure and ground state.", "r²SCAN puts Cu's and Ag's filled d levels too high, so such a compound's gap is typically 0.6 to 1.1 eV too narrow, and can close."], "caution": "Some of these results are doubtful; see the notes after them.", "structure": {"cell": {"a": 7.919, "b": 7.966, "c": 6.894, "beta": 125.12}, "sites": [["Cu", "4b", 0, 0.2357, 0], ["Zn", "2a", -0.0032, 0, 0.4789], ["Sn", "2a", 0.4885, 0, 0.4852], ["Se", "2a", 0.615, 0, 0.2141], ["Se", "4b", 0.1282, 0.24, 0.7553], ["S", "2a", 0.1062, 0, 0.2249]], "relaxed_in": "r²SCAN", "starting_structure": "a calculated one from the Materials Project"}, "values": {"net_doping_per_cm3": [1e+18, 1e+19, 1e+20, 1e+21], "seebeck_coefficient_microvolt_per_K": {"300 K": [-216, -77, -48, null], "600 K": [-316, -148, -89, null], "900 K": [-352, -220, -128, null]}, "seebeck_coefficient_with_scattering_by_density_of_states_microvolt_per_K": {"300 K": [-160, -37, 33, null], "600 K": [-245, -79, 31, null], "900 K": [-293, -122, 11, null]}, "seebeck_coefficient_by_axis_microvolt_per_K": {"best conducting": {"300 K": [-215, -76, -52, null], "600 K": [-313, -146, -95, null], "900 K": [-342, -227, -138, null]}, "second": {"300 K": [-219, -79, -49, null], "600 K": [-319, -151, -91, null], "900 K": [-368, -218, -133, null]}, "third": {"300 K": [-216, -77, -43, null], "600 K": [-315, -146, -78, null], "900 K": [-348, -213, -108, null]}}, "conductivity_over_relaxation_time_1e18_per_ohm_m_s": {"300 K": [0.22, 1.9, 11, null], "600 K": [0.19, 1.7, 10, null], "900 K": [0.18, 1.4, 9.5, null]}, "conductivity_over_relaxation_time_by_axis_1e18_per_ohm_m_s": {"best conducting": {"300 K": [0.24, 2.0, 12, null], "600 K": [0.2, 1.8, 11, null], "900 K": [0.19, 1.5, 10, null]}, "second": {"300 K": [0.22, 1.9, 11, null], "600 K": [0.19, 1.7, 11, null], "900 K": [0.19, 1.5, 9.8, null]}, "third": {"300 K": [0.21, 1.8, 9.8, null], "600 K": [0.18, 1.6, 9.1, null], "900 K": [0.17, 1.3, 8.2, null]}}, "undoped_seebeck_coefficient_microvolt_per_K": {"600 K": -356, "900 K": -226}, "undoped_seebeck_coefficient_with_scattering_by_density_of_states_microvolt_per_K": {"600 K": -571, "900 K": -375}, "undoped_seebeck_coefficient_by_axis_microvolt_per_K": {"best conducting": {"600 K": -259, "900 K": -171}, "second": {"600 K": -376, "900 K": -284}, "third": {"600 K": -453, "900 K": -230}}, "undoped_conductivity_over_relaxation_time_1e18_per_ohm_m_s": {"600 K": 0.0043, "900 K": 0.076}, "undoped_conductivity_over_relaxation_time_by_axis_1e18_per_ohm_m_s": {"best conducting": {"600 K": 0.0049, "900 K": 0.084}, "second": {"600 K": 0.004, "900 K": 0.074}, "third": {"600 K": 0.004, "900 K": 0.071}}, "undoped_carriers_of_each_sign_per_cm3": {"600 K": 1.8e+16, "900 K": 3.8e+17}, "fermi_level_above_the_conduction_band_bottom_eV": {"300 K": [0.01, 0.13, 0.39, null], "600 K": [-0.05, 0.1, 0.37, null], "900 K": [-0.14, 0.05, 0.33, null]}, "conductivity_mass_in_electron_masses": {"300 K": [0.13, 0.15, 0.26, null], "600 K": [0.15, 0.17, 0.27, null], "900 K": [0.18, 0.19, 0.3, null]}, "seebeck_mass_in_electron_masses": {"300 K": [0.11, 0.12, 0.35, null], "600 K": [0.12, 0.14, 0.34, null], "900 K": [0.16, 0.18, 0.35, null]}, "highest_power_factor_over_relaxation_time_1e10_W_per_m_K2_s": {"300 K": 3.2, "600 K": 11, "900 K": 21}, "doping_at_that_power_factor_per_cm3": {"300 K": 2e+20, "600 K": 3e+20, "900 K": 3e+20}, "seebeck_coefficient_at_that_power_factor_microvolt_per_K": {"300 K": -42, "600 K": -72, "900 K": -96}, "with_a_coefficient_of_at_least_100_microvolt_per_K": {"highest_power_factor_over_relaxation_time_1e10_W_per_m_K2_s": {"300 K": 1.2, "600 K": 4.3, "900 K": 21}, "doping_at_that_power_factor_per_cm3": {"300 K": 4e+18, "600 K": 3e+19, "900 K": 3e+20}, "seebeck_coefficient_at_that_power_factor_microvolt_per_K": {"300 K": -127, "600 K": -100, "900 K": -101}}, "gap_of_these_bands_eV": 0.68}, "ground_state": {"method": "r²SCAN", "program": "dft", "energy_above_hull_meV_per_atom": 20, "magnetic_order": "none"}, "notes_on_the_results": {"notes": ["The bands are r²SCAN's, corrected by a fit to HSE06's own levels at 52 k-points. Near the edges the fit misses a point that is left out of it by about 16 meV, on average.", "The bands have a gap of 0.68 eV, against a gap of 0.03 eV in r²SCAN with spin–orbit coupling. HSE06 was made self-consistent on a thin k-mesh, which can widen a narrow gap by about 0.05 eV.", "Within 0.3 eV of their bottom, the conduction bands have minima at Γ (one valley). Near the valence band's top the fit misses one of HSE06's own levels by 77 meV.", "If the real crystal has a gap, even HSE06 may leave it too narrow or closed, since the structure was relaxed without one, which can move the bonds that set it.", "The undoped crystal's own electrons and holes change the coefficient by 10 μV/K or more up to 10¹⁸ per cm³ at 900 K, and the second set's often at heavier doping and lower temperature too. Those values hang on the gap, and on giving electrons and holes the same relaxation time.", "The undoped values hang on the gap, and the coefficient above all on the assumption that electrons and holes have the same relaxation time. At 600 K they hold only for a perfect crystal, since a real one's defects can outnumber so few carriers. At 300 K the gap is too wide for the sums to give them.", "A null Seebeck coefficient at one doping is where the Fermi level would lie over 0.5 eV beyond the gap, which wasn't calculated.", "The highest power factor is sought among the dopings of 10¹⁷ to 10²¹ per cm³ that give the coefficient the carriers' own sign, and leave the Fermi level within 0.5 eV of the gap. At 600 and 900 K it is still rising at one of those limits. At 300, 600 and 900 K its coefficient is under 100 μV/K in size, so the carriers' own conduction of heat would leave a poor thermoelectric."]}, "run_times": {"this_property": ["r²SCAN+SOC single point with band energies, 9 runs (8 atoms, 288 k-points): from 29 s (bands at 10 k-points) to 59 s (bands at 97 k-points) on 16 vCPUs (AMD EPYC), summing to 6.6 min.", "Gaussian-process model of a hybrid's correction to the bands, 4 runs: 2 to 3 s each on 4 vCPUs (Intel Xeon), summing to 9 s.", "HSE06+SOC single point with band energies, 3 runs (8 atoms, 3×3×3 k-mesh, light settings): from 82 s (bands at 12 k-points) to 2.2 min (bands at 18 k-points) on 16 vCPUs (AMD EPYC), summing to 5.3 min.", "BoltzTraP2, band interpolation and Boltzmann transport (8 atoms, 8 bands, 431 irreducible k-points): 18 s on 4 vCPUs (Intel Xeon).", "BoltzTraP2, band interpolation and search for valleys (8 atoms, 8 bands, 431 irreducible k-points): 19 s on 4 vCPUs (Intel Xeon).", "Together these used 3.2 vCPU-hours."]}}